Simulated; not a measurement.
{"formula": "Rb3NdTm2Te6", "space_group": "C2/m", "property": "refractive index and optical absorption", "method": {"name": "r²SCAN+rVV10 by independent particles, moved to HSE06's gap, without excitons, local fields, phonons or spin–orbit coupling", "program": "our DFT code", "known_error": "We have no test with 4f electrons held in the core, and in our tests on 54 other crystals with direct gaps over 1.2 eV, it missed the refractive index measured below the gap by 3% on average."}, "notes": ["If p, d or f levels of Te form a band edge, spin–orbit coupling mixes them, which can brighten a weak or forbidden transition, though not one that parity forbids. The 4f electrons of Nd and Tm are held in the core, so every transition from or to them is missing, and the real crystal can absorb light below these onsets.", "Spin–orbit coupling, which is left out, may lower the onsets.", "The onsets share the error of HSE06's gap. In our tests on six semiconductors with 4f electrons in the core, HSE06's gap was narrower than the measured one, mostly an edge of absorption, by 0.35 eV on average and by up to 0.6.", "Coordinates of k are in the reciprocal axes of the conventional cell.", "The remaining notes are on the crystal's structure and ground state.", "Nd and Tm are calculated as trivalent, with their 4f electrons held in the core, so those moments and levels are left out. Their PAW files are pslibrary's, regenerated with an added f projector that was set by agreement with VASP.", "Tm's empty 4f level may really lie below the conduction band, and narrow the gap.", "The ground state leaves out spin–orbit coupling, which may narrow its gap.", "The gap in r²SCAN+rVV10 is typically 20 to 30% too narrow, by our tests."], "values": {"refractive_index_at_long_wavelengths": 2.47, "electronic_permittivity": 6.09, "refractive_index_at_589_nm": 2.75, "refractive_index_at_589_nm_by_polarisation": {"perpendicular to the ab plane": 2.56, "along b": 2.84, "along a": 2.84}, "birefringence_at_long_wavelengths": 0.155, "birefringence_at_589_nm": 0.279, "abbe_number": null, "onset_of_direct_absorption_at_1_per_μm_eV": 2.85, "onset_above_band_gap_eV": 0.9, "onset_of_direct_absorption_at_10_per_μm_eV": 2.94, "direct_absorption_at_589_nm_per_μm": 0, "efficiency_of_an_ideal_solar_cell_0.5_μm_thick_by_direct_absorption_percent": 4.4}, "structure": {"cell": {"a": 7.777, "b": 13.471, "c": 8.825, "beta": 107.1}, "sites": [["Rb", "2a", 0, 0, 0], ["Rb", "4g", 0, 0.337, 0], ["Nd", "2d", 0, 0.5, 0.5], ["Tm", "4h", 0, 0.1672, 0.5], ["Te", "4i", 0.2228, 0, 0.7008], ["Te", "8j", 0.2396, 0.328, 0.7024]], "relaxed_in": "r²SCAN+rVV10", "starting_structure": "a calculated one from the Alexandria database"}, "ground_state": {"method": "r²SCAN+rVV10", "program": "our DFT code", "energy_above_hull_meV_per_atom": 2, "magnetic_order_without_4f_moments": "none"}, "notes_on_the_results": {"notes": ["Every transition is moved up by 0.41 eV, which makes the least direct gap 2.60 eV, as in HSE06. The band gap in HSE06 is 1.95 eV, and without phonons nothing is absorbed between the two.", "The transition across r²SCAN+rVV10's least direct gap, at a point near k = (0, 0.89, 0), is forbidden or nearly so: its Kane energy 2|p|²/m is under 0.01 eV. The first transition at that point whose mean Kane energy is 1 eV or more lies 0.38 eV higher.", "The polarisations' onsets lie close together: their spread, from where one reaches 1 per μm to where all do, is 0.05 eV.", "Up to 10 eV, the mean ε₂, smoothed by 0.1 eV, has peaks of 11 at 3.2 eV, 8.9 at 5.4 eV and 8.2 at 6.4 eV.", "The mean index rises by 0.3456 from 656 to 486 nm, for an Abbe number of 5.1, which doesn't count, since the crystal absorbs at or near those wavelengths.", "Sunlight (AM1.5G) offers 15.7 mA/cm² above the band gap of 1.95 eV, of which a film 500 nm thick on a mirror, with no reflection at its front, absorbs 3.0 by direct transitions. With only the radiative loss of a perfect absorber with that gap, a film's efficiency would be 4.4%. With so indirect a gap a real film also absorbs with a phonon's help, as silicon does, and could be far more efficient."]}, "run_times": {"this_property": ["Our DFT code, HSE06 single point with band energies (12 atoms, 3×3×3 k-mesh, bands at 9 k-points): 5.6 min on 16 vCPUs (Intel Xeon).", "Our DFT code, r²SCAN+rVV10 single point with independent-particle optics (12 atoms, 45 k-points, 168 bands, k·p interpolation between the k-points): 3.8 min on 4 vCPUs (Intel Xeon).", "Our DFT code, r²SCAN+rVV10 single point with independent-particle optics (12 atoms, 45 k-points, 1 k-point for the optics, 41 empty bands): 86 s on 4 vCPUs (Intel Xeon).", "Together these used 1.9 vCPU-hours."]}}